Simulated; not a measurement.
{"material": "amorphous Mo₆₃Si₃₇", "nominal_atomic_percent": {"Mo": 63.0, "Si": 37.0}, "how_its_cells_were_made": "The learned potential PET-MAD-S 1.6 cooled 6 melts of about 100 atoms (starting temperature 2300 to 2600 K) at 26 to 29 K/ps, with its pressure corrected to DFT's, to 45% of their starting temperature, and then to 300 K in a few ps. VASP, in r²SCAN at one k-point, without spin, then relaxed each glass's atoms and volume at 0 K. So fast a quench leaves more disorder than a real glass has, and the composition may really crystallise or unmix.", "cell": "Number 5 of 6. One cell's values scatter about the glass's.", "atoms_in_the_cell": {"Mo": 63, "Si": 37}, "structure": {"method": "A learned potential's quench, relaxed in r²SCAN by VASP.", "cubic_cell_side_angstrom": 11.408, "positions_angstrom": {"Mo": [[6.9, 5.73, 6.56], [4.28, 5.5, 6.99], [8.95, 10.77, 3.65], [10.36, 6.94, 4.3], [7.0, 3.49, 4.77], [10.81, 0.3, 10.24], [8.38, 1.44, 1.89], [2.83, 6.13, 4.72], [8.8, 10.22, 0.72], [0.02, 7.53, 6.58], [0.81, 4.62, 3.34], [3.7, 7.07, 1.86], [9.57, 5.34, 7.56], [3.8, 4.57, 9.73], [5.92, 10.46, 5.13], [5.04, 7.07, 10.63], [6.74, 10.15, 2.35], [1.44, 9.38, 8.91], [1.17, 2.88, 10.26], [0.92, 11.06, 3.52], [6.77, 9.15, 10.84], [2.71, 2.11, 3.49], [11.11, 1.91, 3.23], [7.92, 3.4, 0.21], [10.77, 7.29, 9.2], [10.0, 2.77, 6.26], [4.6, 8.72, 3.66], [5.19, 3.08, 7.28], [6.08, 0.69, 0.35], [4.16, 9.53, 6.87], [4.74, 10.15, 9.63], [7.83, 7.35, 8.99], [3.88, 1.57, 9.51], [10.83, 4.75, 0.22], [6.95, 9.92, 7.99], [6.83, 1.66, 9.08], [9.37, 7.6, 0.08], [3.47, 2.55, 0.64], [2.42, 9.54, 1.86], [9.54, 2.99, 9.36], [4.25, 0.12, 2.53], [1.93, 3.6, 5.71], [0.66, 1.24, 7.86], [5.21, 5.0, 0.78], [1.56, 5.58, 7.5], [1.32, 10.24, 6.35], [10.37, 9.74, 7.69], [1.5, 0.82, 1.05], [7.4, 8.13, 4.57], [11.1, 8.89, 2.28], [10.38, 0.29, 5.66], [6.5, 7.41, 1.89], [2.98, 7.19, 9.17], [0.97, 7.47, 0.14], [9.53, 4.07, 2.97], [4.72, 1.5, 5.11], [5.51, 2.82, 2.42], [9.04, 0.61, 8.1], [6.66, 4.8, 9.23], [1.92, 8.54, 4.31], [2.35, 5.22, 0.5], [5.45, 5.81, 3.77], [7.38, 1.1, 6.19]], "Si": [[8.12, 5.73, 4.3], [7.31, 6.2, 11.29], [9.14, 5.37, 9.98], [8.43, 10.1, 6.01], [8.84, 7.7, 6.65], [6.61, 0.93, 3.56], [1.12, 3.19, 1.44], [10.87, 9.36, 4.86], [10.4, 6.34, 1.95], [3.65, 11.34, 0.16], [7.81, 3.38, 7.37], [0.12, 3.68, 8.0], [5.57, 3.01, 10.74], [1.29, 6.89, 2.6], [2.65, 3.16, 8.01], [1.04, 5.48, 9.86], [1.81, 0.22, 10.07], [5.44, 7.68, 8.2], [5.25, 7.52, 5.72], [4.37, 3.89, 4.89], [10.66, 0.01, 1.61], [1.27, 1.26, 5.42], [3.41, 4.47, 2.65], [2.93, 8.86, 10.98], [8.44, 0.94, 10.76], [8.74, 8.34, 2.54], [10.38, 2.31, 0.45], [11.22, 5.01, 5.65], [11.12, 9.45, 11.06], [2.48, 7.77, 6.73], [8.86, 1.91, 4.27], [5.25, 0.41, 7.54], [3.25, 10.76, 4.68], [4.84, 9.27, 1.06], [8.93, 9.66, 9.69], [7.26, 4.7, 2.27], [2.87, 11.3, 7.96]]}}, "density": {"method": "The volume that VASP's r²SCAN gave after the learned potential's quench.", "known_error": "Against 31 measured amorphous metals it was 3% high on average, and its root-mean-square error in a change was 9%.", "g_per_cm3": 7.92}, "resistivity": {"method": "Calculated by the Kubo–Greenwood formula, in r²SCAN without spin, by our plane-wave PAW DFT code, at 500 eV on a shifted 3×3×3 mesh. The formula's delta function is broadened to a half-width of 0.1 eV at 1/e of its height. The conductivity is averaged over the axes. The structure is VASP's relaxed one, with no thermal motion, so the temperature enters only by the Fermi function. Spin–orbit coupling, localisation beyond the cell, and a real sample's impurities, voids and surfaces are left out.", "known_error": "It narrowly missed our bar on 93 measured amorphous metals with under 40% of Mn, Fe and Co. It was about 10% low on average, and the root-mean-square error of the logarithm was 26% (32% among films), against 53% for one constant. By a split made afterwards, the 71 that are based on transition metals give 21% against 28%, with 83% of clearly different pairs in the right order, where our bar is 85%. All ten that measure over 300 µΩ cm came out at 0.4 to 0.7 of that. Only one of the 93 held nitrogen, and none was a boride or phosphide of an early transition metal.", "cautions": ["Some of these results are doubtful; see the notes after them."], "at_300_k_microohm_cm": 172.0, "at_other_broadenings_microohm_cm": {"0.05 eV": 180.0, "0.2 eV": 164.0, "0.4 eV": 154.0}, "notes_on_the_results": {"cautions": ["In this cell, the program found no broadening at which the conductivity is level at 300 K.", "Among the checked alloys that were calculated at 100 to 200 µΩ cm, one constant did as well as this method (22%), so a small difference from another such alloy may not be real."]}}, "density_of_states": {"method": "Our sums over the same levels, in r²SCAN without spin, by our plane-wave PAW DFT code, each broadened by exp(−x²/s²) with s = 0.15 eV, and counting both spins.", "known_error": "It wasn't checked against measurements. A measured Sommerfeld coefficient is larger than the bare one, by the electrons' coupling to vibrations and spins.", "at_the_fermi_level_per_ev_and_atom": 0.61}, "run_times": ["r²SCAN ground state and Kubo–Greenwood sums in our DFT code (100 atoms): 203 s on 16 vCPUs (AMD EPYC)."]}